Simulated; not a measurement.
{"formula": "TiHSeCl", "space_group": "R3m", "property": "spin–orbit splittings at the band edges", "method": {"name": "r²SCAN with spin–orbit coupling", "program": "dft", "known_error": "In our tests on 11 semiconductors with no atom heavier than tellurium, r²SCAN's split-off energies were typically 5% under the measured ones (in Carrier and Wei, arXiv:cond-mat/0403409), while its gaps are usually too narrow, and its spin splittings have had only one test against measurement (Sakano et al., arXiv:1205.3005)."}, "notes": ["The bands, and so the gap, were made self-consistent with spin–orbit coupling, with no atom moved.", "Coordinates of k are in the reciprocal axes of the conventional cell.", "The remaining notes are on the crystal's structure and ground state.", "The gap in r²SCAN+rVV10 is typically 20 to 30% too narrow, by our tests."], "structure": {"cell": {"a": 3.324, "c": 19.735}, "sites": [["Ti", "3a", 0, 0, 0], ["H", "3a", 0, 0, 0.3321], ["Se", "3a", 0, 0, 0.5804], ["Cl", "3a", 0, 0, 0.7516]], "relaxed_in": "r²SCAN+rVV10", "starting_structure": "a calculated one from the Alexandria database"}, "values": {"r²SCAN_gap_without_the_coupling_eV": 1.43, "r²SCAN_gap_with_the_coupling_eV": 1.35, "valence_top_at": "near k = (0.08, 0.02, 1.43)", "conduction_bottom_at": "near k = (0.15, 0.15, 0)", "valence_spin_splitting_meV": 140, "conduction_spin_splitting_meV": 17}, "ground_state": {"method": "r²SCAN+rVV10", "program": "dft", "energy_above_hull_meV_per_atom": 21, "magnetic_order": "none"}, "notes_on_the_results": {"notes": ["Without the coupling, neither edge is a threefold level that lies clear of the other bands, so no split-off energy is given.", "Spins at the valence edge: the band's two branches lie 139 meV apart. The edge lies 0.193 Å⁻¹ from the zone-boundary point k = (0, 0, 1.5), where time reversal makes them meet, and 280 meV higher than the band there. That is more than the splitting, so the edge has been moved by something else, and no linear coefficient describes it. Close to that point the band's branches part by 2αk, with α of 1.08 eV Å across [0 0 1] and next to nothing along it, which doesn't count as the edge's.", "Spins at the conduction edge: the band's two branches lie 17 meV apart. The edge is a valley away from the k-points at which time reversal makes them meet, so it has no linear coefficient."]}, "run_times": {"this_property": ["r²SCAN single point, 2 runs (4 atoms): 7 s (196 k-points) and 11 s (722 k-points) on 4 vCPUs (Intel Xeon).", "r²SCAN single point with band energies, 3 runs (4 atoms, 196 k-points): from 7 s (bands at 8 k-points) to 10 s (bands at 113 k-points) on 4 vCPUs (Intel Xeon), summing to 26 s.", "r²SCAN+SOC single point with band energies (4 atoms, 196 k-points, with a search for the band edges over many further k-points): 26 s on 4 vCPUs (Intel Xeon).", "Together these used 4.7 vCPU-minutes."]}}